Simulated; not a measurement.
{"formula": "BaAgF4", "space_group": "I4/mcm", "property": "a calculation that gave no result", "of": {"calculation": "magnetocrystalline anisotropy", "settings": {"functional": "r2SCAN", "self-consistent": false}}, "method": {"name": "magnetocrystalline anisotropy, for the crystal as relaxed in r²SCAN", "program": "dft"}, "notes": ["The remaining notes are on the crystal's structure and ground state.", "r²SCAN can choose the wrong magnetic order, or give one to a crystal that really has none."], "caution": "The crystal's structure or ground state is in some doubt; see the notes after the results.", "structure": {"cell": {"a": 6.078, "c": 11.474}, "sites": [["Ag", "4d", 0, 0.5, 0], ["Ba", "4a", 0, 0, 0.25], ["F", "16l", 0.1766, 0.6766, 0.125]], "relaxed_in": "r²SCAN", "starting_structure": "a calculated one, made by putting other elements into a structure from the Materials Project or the Crystallography Open Database and relaxing it with the learned potential PET-OMat"}, "ground_state": {"method": "r²SCAN", "program": "dft", "energy_above_hull_meV_per_atom": 0, "magnetic_order": "antiferromagnetic"}, "notes_on_the_results": {"notes": ["The anisotropy is not settled, since the spins' response to spin–orbit coupling could not be solved in second variation. Self-consistent runs, which don't need that response, weren't made.", "The remaining notes are on the crystal's structure and ground state.", "Without a U, the gap in r²SCAN of a compound with moments on an open d shell can be several times too narrow."]}, "run_times": {"this_calculation": ["r²SCAN single point with force-theorem magnetic anisotropy, stopped by an error (24 atoms, 32 k-points, spin-polarised): 33 s on 16 vCPUs (AMD EPYC).", "r²SCAN single point (24 atoms, 32 k-points, spin-polarised): 58 s on 4 vCPUs (AMD EPYC).", "pymatgen, Ewald sums of magnetic dipoles: 1 s on 4 vCPUs (AMD EPYC).", "Together these used 13 vCPU-minutes."]}}